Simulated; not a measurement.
{"formula": "Sr(OH)I", "space_group": "Pnma", "property": "Seebeck coefficient against doping and temperature", "of": {"carriers": "electrons"}, "method": {"name": "Boltzmann equation at a constant relaxation time, on r²SCAN's bands with spin–orbit coupling", "program": "The DFT code and BoltzTraP2 26.3.1", "known_error": "In our only tests with gaps over 1 eV in r²SCAN, on three oxides and TiCoSb, whose gaps reach 2.2 eV, it fell short of all 14 measured coefficients, typically by a third. Our checks add no k-points between the lines that a note describes, so a value can occasionally be off by several times what they show, above all where many bands cross near an edge, as in a supercell."}, "notes": ["Each mass is that of one parabolic band with as many electrons and the same conductivity or Seebeck coefficient.", "The values without an axis are for grains of all orientations side by side.", "While one sign of carrier conducts, the coefficient depends on how the relaxation time changes with energy, and not on its length. The second set of values has scattering in proportion to the density of states, which in doped crystals missed measurements by more, nearly always falling short, and sometimes had the wrong sign.", "Doping only moves the Fermi level in the static crystal's bands, which is crude at 10²¹ per cm³. Phonon drag and polarons are left out, and whether the crystal can be so doped or so heated isn't calculated.", "The remaining notes are on the crystal's structure and ground state.", "The gap in r²SCAN is typically 20 to 30% too narrow, by our tests.", "With spin–orbit coupling a gap in r²SCAN is usually too narrow, so it needn't be nearer the real one than the gap without."], "caution": "Some of these results are doubtful; see the notes after them.", "values": {"net_doping_per_cm3": [1e+18, 1e+19, 1e+20, 1e+21], "seebeck_coefficient_microvolt_per_K": {"300 K": [-348, -164, -46, null], "600 K": [-439, -246, -92, null], "900 K": [-502, -307, -144, null]}, "seebeck_coefficient_with_scattering_by_density_of_states_microvolt_per_K": {"300 K": [-302, -124, -23, null], "600 K": [-388, -197, -46, null], "900 K": [-439, -244, -72, null]}, "seebeck_coefficient_by_axis_microvolt_per_K": {"a": {"300 K": [-348, -164, -46, null], "600 K": [-439, -246, -90, null], "900 K": [-498, -304, -138, null]}, "b": {"300 K": [-349, -165, -49, null], "600 K": [-443, -250, -100, null], "900 K": [-514, -320, -163, null]}, "c": {"300 K": [-347, -163, -43, null], "600 K": [-435, -242, -82, null], "900 K": [-488, -292, -118, null]}}, "conductivity_over_relaxation_time_1e18_per_ohm_m_s": {"300 K": [0.086, 0.84, 7.5, null], "600 K": [0.081, 0.8, 7.2, null], "900 K": [0.075, 0.74, 6.5, null]}, "conductivity_over_relaxation_time_by_axis_1e18_per_ohm_m_s": {"a": {"300 K": [0.08, 0.78, 6.9, null], "600 K": [0.076, 0.75, 6.6, null], "900 K": [0.069, 0.68, 5.9, null]}, "b": {"300 K": [0.1, 0.99, 9.2, null], "600 K": [0.097, 0.96, 9.0, null], "900 K": [0.092, 0.91, 8.5, null]}, "c": {"300 K": [0.076, 0.75, 6.4, null], "600 K": [0.071, 0.7, 6.0, null], "900 K": [0.063, 0.62, 5.1, null]}}, "fermi_level_above_the_conduction_band_bottom_eV": {"300 K": [-0.04, 0.04, 0.22, null], "600 K": [-0.13, 0.0, 0.21, null], "900 K": [-0.25, -0.07, 0.17, null]}, "conductivity_mass_in_electron_masses": {"300 K": [0.33, 0.33, 0.38, null], "600 K": [0.35, 0.35, 0.39, null], "900 K": [0.38, 0.38, 0.43, null]}, "seebeck_mass_in_electron_masses": {"300 K": [0.32, 0.32, 0.34, null], "600 K": [0.33, 0.33, 0.35, null], "900 K": [0.36, 0.36, 0.41, null]}, "highest_power_factor_over_relaxation_time_1e10_W_per_m_K2_s": {"300 K": 3.2, "600 K": 15, "900 K": 30}, "doping_at_that_power_factor_per_cm3": {"300 K": 5e+20, "600 K": 7e+20, "900 K": 9e+20}, "seebeck_coefficient_at_that_power_factor_microvolt_per_K": {"300 K": -35, "600 K": -74, "900 K": -98}, "with_a_coefficient_of_at_least_100_microvolt_per_K": {"highest_power_factor_over_relaxation_time_1e10_W_per_m_K2_s": {"300 K": 2.3, "600 K": 6.4, "900 K": 28}, "doping_at_that_power_factor_per_cm3": {"300 K": 2e+19, "600 K": 5e+19, "900 K": 8e+20}, "seebeck_coefficient_at_that_power_factor_microvolt_per_K": {"300 K": -133, "600 K": -132, "900 K": -100}}, "gap_of_these_bands_eV": 4.36}, "structure": {"cell": {"a": 7.754, "b": 4.26, "c": 10.823}, "sites": [["Sr", "4c", 0.1779, 0.25, 0.0792], ["O", "4c", 0.3678, 0.25, 0.4692], ["H", "4c", 0.2834, 0.25, 0.4037], ["I", "4c", 0.4736, 0.25, 0.8203]], "relaxed_in": "r²SCAN", "starting_structure": "a calculated one from the Materials Project"}, "ground_state": {"method": "r²SCAN", "program": "dft", "energy_above_hull_meV_per_atom": 0, "magnetic_order": "none"}, "notes_on_the_results": {"notes": ["The bands have a gap of 4.36 eV, against a gap of 4.54 eV without spin–orbit coupling.", "Within 0.3 eV of their bottom, the conduction bands have minima at Γ (one valley).", "The sums count the calculated bands' states within 1.2 eV of the band edges, with BoltzTraP2's limit on the Fermi function's argument (fd._FD_XMAX) set to 60. For the second set, our script finds the mean squared velocity at each energy in bins of 0.005 meV, on up to eight randomly shifted k-meshes.", "BoltzTraP2 interpolated the bands from 296 k-points that symmetry leaves distinct, and misses further points near the edges by about 1 meV. The crystal's lattice planes lie up to 10.8 Å apart, so each k-point near a band edge was put on a line of 12 across the zone, at right angles to those planes. As a check, the sums were repeated with lines of half as many, and with a Fourier series that is smoother from one line to the next, each time with other random shifts. That changes the given tables of Seebeck coefficients and conductivities by 1% or less, with a coefficient's size taken as at least 86 μV/K and at most 500.", "A null Seebeck coefficient at one doping is where the Fermi level would lie over 0.5 eV beyond the gap, which wasn't calculated.", "The highest power factor is sought among the dopings of 10¹⁷ to 10²¹ per cm³ that give the coefficient the carriers' own sign, and leave the Fermi level within 0.5 eV of the gap. At 300, 600 and 900 K it is still rising at one of those limits. At 300, 600 and 900 K its coefficient is under 100 μV/K in size, so the carriers' own conduction of heat would leave a poor thermoelectric."]}, "run_times": {"this_property": ["r²SCAN+SOC single point with band energies, 3 runs (16 atoms, 36 k-points): from 19 s (bands at 27 k-points) to 37 s (bands at 96 k-points) on 16 vCPUs (AMD EPYC), summing to 77 s.", "r²SCAN+SOC single point with band energies (16 atoms, 36 k-points, bands at 177 k-points): 49 s on 16 vCPUs (Intel Xeon).", "BoltzTraP2, band interpolation and Boltzmann transport, 3 runs (16 atoms, 14 bands): from 20 s to 23 s (both of those: 296 irreducible k-points) on 4 vCPUs (AMD EPYC), summing to 66 s.", "BoltzTraP2, band interpolation and search for valleys (16 atoms, 14 bands, 125 irreducible k-points): 2 s on 4 vCPUs (AMD EPYC).", "Together these used 38 vCPU-minutes."]}}